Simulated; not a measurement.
{"formula": "La3Te4", "space_group": "I-43d", "property": "sound speeds, the Debye temperature, and rough estimates of the thermal conductivity", "method": {"name": "Christoffel's equation for sound, starting from the crystal as relaxed in revPBE", "program": "dft", "run_in": "revPBE", "by_quantity": ["Debye temperature, longitudinal speed of sound, transverse speed of sound: revPBE, from the elastic constants"], "in_general": "The elastic constants, from strained cells in the ground state's own method, give the speeds and the Debye temperature. Cahill's model gives the conductivity of a glass, and Slack's formula a rough one for the crystal, with no scattering calculated and the anharmonicity guessed from Poisson's ratio. In our test on 51 measured crystals, with r²SCAN's elastic constants, Slack's was typically off by a factor of 2.6, either way. The ground state's own program gives the stresses. Our own scripts fit the elastic constants to them, and apply the published formulas."}, "caution": "Some of these results are doubtful; see the notes after them.", "values": {"longitudinal_sound_speed_of_a_polycrystal_in_km/s": 3.36, "shear_sound_speed_of_a_polycrystal_in_km/s": 1.74, "Debye_mean_of_the_sound_speeds_in_km/s": 1.95, "highest_sound_speed_in_any_direction_in_km/s": 3.46, "lowest_sound_speed_in_any_direction_in_km/s": 1.65, "acoustic_impedance_of_a_polycrystal_in_MRayl": 22.2, "Debye_temperature_from_the_elastic_constants_in_K": 180, "least_lattice_thermal_conductivity_at_300_K_by_Cahill's_model_in_W/(m_K)": 0.36, "lattice_thermal_conductivity_at_300_K_by_Slack's_formula_in_W/(m_K)": null}, "structure": {"cell": {"a": 9.764}, "sites": [["La", "12a", 0.375, 0, 0.25], ["Te", "16c", 0.0755, 0.0755, 0.0755]], "relaxed_in": "revPBE", "starting_structure": "a measured one from the Crystallography Open Database"}, "notes_on_the_results": {"notes": ["Sound, from the elastic constants by the DFT code's revPBE: in a polycrystal 3.36 km/s lengthwise and 1.74 in shear, from a bulk modulus of 47.7 GPa, a shear modulus of 20.1 GPa and a density of 6.62 g/cm³. Its acoustic impedance is 22.2 MRayl.", "The three waves' speeds in km/s are 3.46, 1.65 and 1.65 along a. Over all directions they range from 1.65 to 3.46.", "Debye temperature: 180 K, from a mean speed of 1.95 km/s, which is over the single crystal's directions and weights the slowest waves most.", "Cahill's model gives 0.36 W/(m K) at 300 K for the conductivity that its lattice would have as a glass, which is roughly the least that it could have.", "In revPBE it is a metal, whose electrons carry and scatter heat, so Slack's estimate is left out.", "A strain moves atoms by up to 0.08 Å, so a constant may depend on the strain's size."]}, "run_times": {"this_calculation": ["revPBE relaxation in a fixed cell for the elastic constants, 3 runs (14 atoms, 8×8×8 k-mesh): from 22 s (1 step) to 3.2 min (6 steps) on 16 vCPUs, summing to 6.7 min.", "revPBE single point for the elastic constants (14 atoms, 8×8×8 k-mesh): 43 s on 4 vCPUs (Intel Xeon).", "Together these used 1.8 vCPU-hours."]}}